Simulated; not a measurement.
{"formula": "SrHg2O2Cl2", "space_group": "P2_1/c", "property": "point defect", "of": {"defect": "Li on Sr's site"}, "method": {"name": "HSE06 supercell at one k-point, with the atoms held where r²SCAN left them after a search in PBEsol, and corrected for its size", "program": "VASP 6.6.1, with our DFT code for the band gap and the permittivities, and pydefect 0.10.1 for the correction", "known_error": "Only two deep acceptors' levels were checked, which were 0.06 and 0.13 eV deeper than measured; it binds localised holes less deeply than our study in r²SCAN, by up to 2 eV in the widest gaps."}, "notes": ["Charges from +1 to −1 were calculated, in a supercell of 56 atoms whose images lie 10.9 Å apart. There, at one mean-value k-point, away from Γ, VASP relaxed nine defect structures with PBEsol, and then, with r²SCAN, the best at each charge that the defect held. A relaxation stops, often at its first step in the second functional, once it is predicted to gain under 4 meV more in the first or 8 meV in the second, and that gain is counted. One that runs out of steps may have up to 50 meV left. The size correction (after Kumagai and Oba) uses a static permittivity of 9.7 to 10.9 by axis.", "This Li has no valence electron left to give once the defect's charge is −1, so at +1 the further holes are on the host's atoms. Only the nearest neighbours are listed, so longer bonds may be left out.", "The remaining notes are on the crystal's structure and ground state.", "The gap in r²SCAN is typically 20 to 30% too narrow, by our tests."], "caution": "Some of these results are doubtful; see the notes after them.", "structure": {"cell": {"a": 8.297, "b": 7.103, "c": 11.597, "beta": 122.32}, "sites": [["Sr", "4e", 0.1523, 0.1236, 0.3752], ["Hg", "4e", 0.233, 0.5629, 0.6051], ["Hg", "4e", 0.397, 0.6696, 0.3658], ["O", "4e", 0.1522, 0.6827, 0.7288], ["O", "4e", 0.3266, 0.0767, 0.9972], ["Cl", "4e", 0.0924, 0.1777, 0.6273], ["Cl", "4e", 0.4572, 0.6024, 0.1137]], "relaxed_in": "r²SCAN", "starting_structure": "a calculated one from the Materials Project"}, "values": {"host_band_gap_eV": 3.08, "stable_charges": [1, 0, -1], "further_charges_may_be_stable": true, "transition_levels": [{"charges": "+1/0", "above_valence_band_eV": 0.15, "below_conduction_band_eV": 2.93}, {"charges": "0/-1", "above_valence_band_eV": 0.64, "below_conduction_band_eV": 2.44}]}, "ground_state": {"method": "r²SCAN", "program": "our DFT code", "energy_above_hull_meV_per_atom": 0, "magnetic_order": "none"}, "notes_on_the_results": {"notes": ["VASP then ran HSE06 on three of the defect's structures and on the perfect cell, with the atoms held. Those are the states that were stable in r²SCAN or might become so, and the hybrid hasn't tested any other charge. The valence-band top is the perfect cell's highest level, moved by r²SCAN's step from its k-point to the true top, and the gap of 3.1 eV is HSE06's by our DFT code. These values leave out spin–orbit coupling, which narrows the ground state's gap by 0.03 eV.", "As the Fermi level rises through the gap, the defect's charge goes from +1 to 0, then −1. (+1/0) lies 0.15 eV above the valence-band top and 2.93 eV below the conduction-band bottom. (0/−1) lies 0.64 eV above the valence-band top and 2.44 eV below the conduction-band bottom.", "Counting from the valence-band top, the study from r²SCAN's energies, in the same gap, has (0/−1) at 1.02 eV. That study's energy at a charge of 0 isn't plain r²SCAN's, whose self-interaction tends to spread a carrier. The trapped hole's energy is taken from its orbital, as calculated in the same structure without that carrier.", "At a charge of −1, it has 2 O at 1.93 Å and 2 Cl at 2.55 to 3.33 Å, where Sr had 3 O at 2.54 to 2.76 Å and 5 Cl at 2.94 to 3.24 Å (of which 1 O is now 3.74 Å away and 3 Cl are now 3.51 to 3.83 Å away), and lies 0.9 Å off the site. At a charge of 0, with one unpaired electron and 92% of the atoms' spin on two Cl, two O and one Hg, it has 2 O at 1.92 to 1.96 Å and 2 Cl at 2.47 to 3.37 Å, where Sr had 3 O at 2.54 to 2.76 Å and 5 Cl at 2.94 to 3.24 Å (of which 1 O is now 3.72 Å away and 3 Cl are now 3.72 to 3.99 Å away), and lies 1.0 Å off the site. At a charge of +1, it has 2 O at 2.04 to 2.30 Å and 1 Cl at 2.44 Å, where Sr had 3 O at 2.54 to 2.76 Å and 5 Cl at 2.94 to 3.24 Å (of which 1 O is now 3.67 Å away and 4 Cl are now 3.71 to 3.75 Å away), and lies 0.9 Å off the site, and 2 O atoms have moved 0.8 to 1.0 Å off their sites, and two O have formed a bond of 1.51 Å.", "At a charge of +1, HSE06 leaves a force of 1.2 eV/Å, net of any in the perfect cell, on an atom, so that state might gain up to some tenths of an eV by relaxing. With self-interaction taken out, the study in r²SCAN traps a hole 1.02 eV from the valence-band top, at a charge of 0. Methods can differ by half an eV or more on such a carrier, even on one structure.", "No starting structure put a second hole into the first one's distortion, so a state with two may lie lower than any here, which would deepen its level or add one.", "In the study in r²SCAN, the last hole at a charge of +1 is bound hardly more deeply, if at all, than one that traps itself in the perfect crystal, which gains 0.36 eV with its self-interaction avoided. So it may belong or pass to the host, and that charge may not be stable. HSE06 often makes so wide a gap too narrow, by a few tenths of an eV or, in the widest, by over 2 eV, so levels may lie further from one edge or both than is given, and one just inside the true gap may be missed."]}, "run_times": {"this_property": ["Our DFT code, r²SCAN single point (28 atoms, 18 k-points): 21 s on 4 vCPUs (Intel Xeon).", "Our DFT code, HSE06 single point with band energies (28 atoms, 18 k-points, bands at 1 k-point): 3.6 min on 32 vCPUs (Intel Xeon).", "Our DFT code, r²SCAN single point with band energies (28 atoms, 36 k-points, bands at 4 k-points): 13 s on 16 vCPUs (AMD EPYC).", "Our DFT code, r²SCAN DFPT Γ-point phonons, permittivity and Born charges with their ground state (28 atoms, 36 k-points, further k-points of its own for the field's response): 4.4 min on 16 vCPUs (Intel Xeon).", "pydefect, finite-size charge corrections, 20 runs: 2 to 3 s each on 4 vCPUs, summing to 45 s.", "Its runs, timed or not, include those on the perfect crystal, and the semilocal search for the defect's structures."]}}